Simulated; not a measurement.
{"formula": "C10H12Br10S8", "space_group": "P-1", "property": "band gap under pressure", "method": {"name": "r²SCAN+rVV10, from cells of slightly less and more volume with the shape and atoms relaxed, at 0 K", "program": "dft", "known_error": "In our tests of r²SCAN on nine mostly stiff crystals without moments, the gap's dE/d ln V was on average 1.0 eV from the measured one and its dE/dP 7 meV per GPa, though a soft crystal's error per GPa can be many times that."}, "notes": ["Its molecules, chains or layers are only weakly bound to one another, so the modulus, and any slope per GPa, is rough."], "caution": "Some of these results are doubtful; see the notes after them.", "values": {"gap_slope_with_pressure_meV_per_GPa": -23.3, "gap_slope_with_log_volume_eV": 0.27, "least_direct_gap_slope_with_log_volume_eV": 0.07, "hydrostatic_bulk_modulus_GPa": 11.5}, "structure": {"cell": {"a": 6.437, "b": 7.023, "c": 17.21, "alpha": 82.94, "beta": 80.7, "gamma": 69.47}, "sites": [["C", "2i", 0.0998, 0.2459, 0.4609], ["C", "2i", 0.262, 0.9017, 0.7267], ["C", "2i", 0.2743, 0.3723, 0.0782], ["C", "2i", 0.3237, 0.2765, 0.3132], ["C", "2i", 0.356, 0.2949, 0.2314], ["H", "2i", 0.0648, 0.704, 0.5042], ["H", "2i", 0.1535, 0.0825, 0.454], ["H", "2i", 0.1425, 0.4414, 0.0407], ["H", "2i", 0.2181, 0.2826, 0.4901], ["H", "2i", 0.4013, 0.4449, 0.0625], ["H", "2i", 0.3436, 0.2086, 0.0719], ["S", "2i", 0.0638, 0.3868, 0.366], ["S", "2i", 0.1385, 0.4251, 0.1771], ["S", "2i", 0.372, 0.8118, 0.8116], ["S", "2i", 0.4384, 0.8488, 0.643], ["Br", "2i", 0.0347, 0.9366, 0.2746], ["Br", "2i", 0.152, 0.92, 0.0379], ["Br", "2i", 0.4166, 0.2698, 0.8833], ["Br", "2i", 0.4531, 0.3131, 0.731], ["Br", "2i", 0.495, 0.6456, 0.4185]], "relaxed_in": "r²SCAN+rVV10", "starting_structure": "a measured one from the Crystallography Open Database"}, "ground_state": {"method": "r²SCAN+rVV10", "program": "dft", "energy_above_hull_meV_per_atom": 146, "band_gap_eV": 1.33, "magnetic_order": "none"}, "notes_on_the_results": {"notes": ["With 2% less and more volume (steps of 0.02 in ln V), and the shape and atoms relaxed, the pressure changes by +0.24 and −0.22 GPa, which is a bulk modulus of 11.5 GPa. Each 1% of volume changes a by 0.29%, b by 0.42% and c by 0.37%, and the angles too.", "The r²SCAN+rVV10 gap changes by −3 meV when squeezed and by +8 meV when stretched, so dE/d ln V is 0.27 eV and dE/dP is −23.3 meV per GPa. The two sides differ, so that slope is rough.", "The least direct gap changes by +1 meV when squeezed and by +4 meV when stretched, so its dE/d ln V is 0.07 eV and its dE/dP is −6.5 meV per GPa. The two sides differ, so that slope is rough.", "A slope of under 1 eV in the volume is within the method's error, so even its sign is unsure.", "The remaining notes are on the crystal's structure and ground state.", "In our tests on crystals of molecules, so narrow a gap in r²SCAN+rVV10 was typically 25 to 40% narrower than HSE06's, which may itself be too narrow."]}, "run_times": {"this_property": ["r²SCAN+rVV10 relaxation in a fixed cell, 11 runs (40 atoms, 60 k-points): from 26 s (5 steps) to 2.5 min (10 steps) on 16 vCPUs, summing to 16 min.", "r²SCAN+rVV10 single point with band energies, 3 runs (40 atoms, 16 k-points, bands at 49 k-points): 18 to 24 s each on 16 vCPUs (Intel Xeon), summing to 61 s.", "Together these used 4.6 vCPU-hours."]}}